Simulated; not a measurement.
{"property": "core-level binding energies and their shifts (XPS)", "surface": "α-cristobalite SiO₂(101) with 2.4 OSiMe₃ and 2.4 OH per nm²", "species": "Zr(NMe2)4 (tetrakis(dimethylamido)zirconium), adsorbed whole. No atom of it is within bonding distance of the surface, and it has no ordinary hydrogen bond.", "structure_from": "r²SCAN+rVV10 in our DFT code relaxed it, after a search with a learned potential. It's the lowest structure found in which the adsorbate stays whole, and its reactions, which may lead lower, weren't searched for. In that functional it lies at -0.85 eV from the clean slab and the free adsorbate.", "series": ["Core levels after adsorption of compounds of Zr on α-cristobalite SiO₂(101) with 2.4 OSiMe₃ and 2.4 OH per nm², changing the ligands", "Core levels after adsorption of the compounds M(NMe2)4 on α-cristobalite SiO₂(101) with 2.4 OSiMe₃ and 2.4 OH per nm², changing the central atom M", "Core levels after adsorption of Zr(NMe2)4 on the metals, nitrides and oxides that meet in selective deposition, changing the surface", "Core levels after adsorption of Zr(NMe2)4 on α-cristobalite SiO₂(101), changing how the surface is ended"], "slab": "The slab was cut from the bulk crystal, with two sheets of tetrahedra. Its lowest layers are held at the bulk's places, and their cut bonds are capped with H. Its top was annealed with the learned potential PET-MAD-S 1.6, and r²SCAN+rVV10 then chose among several forms. SiMe₃ took the place of H in half of the silanols. Here its cell has 64 O, 36 Si, 72 H, 20 C, Zr and 4 N in all, on 1.63 nm², which makes 0.61 of the added species per nm². The groups are crowded, and this is one of several ways to place them.", "definition": "A binding energy is the energy that takes one electron out of that atom's core shell, with the other electrons relaxed and the nuclei held, as in the main line of an X-ray photoelectron spectrum (XPS). It counts from the clean face's vacuum level, with the substrate's own lines held where they are on the clean face, as spectra are aligned in practice. A measured spectrum counts from the sample's Fermi level, and so lies several eV lower, so it's the distances between the lines here, the substrate's included, that compare with one. A shift is this line less the other, so that a positive one is a higher binding energy. Its initial-state part is the change in the depth of the shell's Kohn–Sham level without a hole, and its final-state part is the rest, which is negative where the hole is better screened. Satellites, multiplets and vibrations are left out.", "method": "Plane-wave PAW DFT in VASP 6.6.1, in r²SCAN, HSE06 and PBEsol, all on that one structure, with a cutoff of 450 eV, real-space projectors, Gaussian smearing of 0.05 eV, the Γ point, and the Coulomb kernel cut off across the vacuum. The PAW files are O, Si_GW, H, C, Zr_sv and N_GW. Each energy is the difference of two self-consistent total energies, with and without the hole (ΔSCF). The hole is spherical and has no spin, and the rest of the core is frozen. The runs have no spin. The electron leaves the slab. Our own classical correction turns the thin slab, with a hole in every cell, into a thick solid with one hole. It treats the hole as a charge in a layered dielectric (after Komsa and Pasquarello, Phys. Rev. Lett. 110, 095505, 2013), whose permittivity is the slab's own answer to a field in r²SCAN. With a hole the bands' fillings are held, with few or no empty bands, so VASP's warnings of too few bands and of their order are expected. The energy is minimised until a step gains under 3 meV, or for at most 16 steps (twice, if those still gain over 30), in PBEsol from the ground state's orbitals, and then in each other functional from the last one's. That aims at the state which grows out of the ground state, though where the hole pulls an empty level down, electrons can drift into it. Charges are Bader's, from critic2, and count the hole's own. They're only a rough guide to a shift, since a hole makes its atom's basin swell, and the border between two atoms of one element moves easily. So a species' gain of Bader electrons overstates what the hole draws from the slab, most of all where its atom is bonded to the surface. A bond here is a distance within about 0.4 Å of the sum of two covalent radii.", "scale": "The calculation gives only differences, so each functional is made to match one measured line of each element, which no shift depends on: Zr 3d5/2 at 178.8 eV from the Fermi level in zirconium (as given by the X-Ray Data Booklet), with HSE06 made to match r²SCAN on ZrCl4 gas instead; N 1s at 405.52 eV in NH3 gas (as given by Jana and Herbert, 2023); C 1s at 290.84 eV in CH4 gas (as given by Wang and Chong, 2025); O 1s at 539.9 eV in H2O gas (as given by Ozaki et al., 2016); Si 2p3/2 at 107.1 eV in SiH4 gas (our estimate from the 107.3 eV that Ozaki et al., 2016 give for Si 2p, which we take for the doublet's centre). ", "known_errors": "Our lab check was on OH, water and small molecules on oxides, half of them on TiO₂. r²SCAN missed 14 measured shifts between two lines of one element in one sample by 0.30 eV on average, or 11% of their mean size (HSE06 by 0.31 eV and PBEsol by 0.29 eV), and by 1.1 at most, and had the right sign in 14 of the 14 of 0.2 eV or more. It missed 4 distances between lines of unlike elements by 0.34 eV on average, or 0.16% (HSE06 by 0.26 eV and PBEsol by 0.53 eV), and by 0.5 at most. That met our own marks. It had no case like this one, with such a species on this sort of substrate, so these values' errors may be larger. A transition metal's own line in a compound is less sure: r²SCAN missed 6 measured shifts of Ti, Cr, Fe and Co between gases by 0.45 eV on average, or 18% (HSE06 by 0.30 eV). The scale of Zr is set in a metallic crystal, and carries over to other materials less well. On such scales r²SCAN's binding energies of gases were off from measurements by -0.1 to +0.1 eV for Sn, -1.2 to -0.3 eV for Ti, -1.1 to -0.3 eV for Cr, +0.3 to +0.4 eV for Fe and +0.2 to +0.9 eV for Co (at most 0.3%), and no other element was tested. A distance between such a line and another element's has that error too, and shifts between like compounds should be surer. On the molecules by which we chose the PAW files, r²SCAN's shifts differed on average from those of all-electron PySCF, whose whole core relaxes, by 0.05 eV for Zr (2%; 4 molecules; 0.05 eV in the final-state part alone), 0.04 eV for N (1%; 8 molecules; 0.02 eV in the final-state part alone), 0.05 eV for C (1%; 10 molecules; 0.03 eV in the final-state part alone), 0.03 eV for O (2%; 8 molecules; 0.05 eV in the final-state part alone) and 0.18 eV for Si (7%; 6 molecules; 0.11 eV in the final-state part alone). In tests on a few insulators and semiconductors, a line moved by 0.03 eV on average and 0.16 at most with the holes twice as far apart, at the same coverage (21 holes, in PBEsol); by 0.03 eV on average and 0.10 at most with a thicker slab (9 holes, in PBEsol); by 0.01 eV on average and 0.08 at most with a finer k-mesh (15 holes, in PBEsol); by 0.03 eV on average and 0.13 at most with a cutoff of 600 eV and exact projectors (9 holes, in r²SCAN). Between our thin slabs of one compound, the distance of the substrate's own lines from each other varies by up to about 0.4 eV (0.7 in SrTiO₃). No shift of a surface species from a free molecule was checked against measurements, and such a one also has the error of the face's vacuum level. The lines are for this coverage, and include the field of the species in the other cells. In three PBEsol tests outside metals, a quarter of the coverage moved a line by 0.14 to 0.37 eV, or 14 to 27% of the species' change to the vacuum level. A line also depends on its structure: bonds 0.02 Å shorter moved one molecule's Hf 4f by 0.22 eV.", "substrate": {"about": "Its own lines are of a hole on one atom near the clean slab's middle, which is only 7 Å under its outermost atoms, moved by their initial-state shifts to the mean of that element's atoms there.", "binding_energy_eV": {"Si 2p3/2": {"r²SCAN": 107.84, "HSE06": 107.87, "PBEsol": 107.58}, "O 1s": {"r²SCAN": 537.27, "HSE06": 537.23, "PBEsol": 537.22}}, "electronic_permittivity_in_the_slab's_middle_in_r²SCAN": 2.2, "change_of_the_vacuum_level_from_the_clean_face's_in_r²SCAN_eV": 0.15}, "lines": [{"line": "Zr 3d5/2", "atom": "Zr1", "which_is": "Zr in Zr(NMe2)4 (which has no bond to the surface), bonded to 4 N", "atoms_like_it_with_itself": 1, "bond_lengths_ang": {"N": [2.06, 2.07, 2.07, 2.07]}, "height_over_the_clean_face's_outermost_heavy_atom_ang": 1.3, "binding_energy_eV": {"r²SCAN": 184.58, "HSE06": 184.58, "PBEsol": 184.27}, "shifts": [{"from": "free Zr(NMe2)4's Zr bonded to 4 N", "eV": {"r²SCAN": -0.64, "HSE06": -0.64, "PBEsol": -0.66}, "initial-state_part_in_r²SCAN_eV": -0.02, "final-state_part_in_r²SCAN_eV": -0.62}], "in_r²SCAN": {"bader_charge_without_and_with_the_hole_e": [2.33, 2.23], "species'_gain_of_bader_electrons_with_the_hole": 0.06, "correction_for_the_hole's_images_already_included_eV": 2.45}}, {"line": "N 1s", "atom": "N2", "which_is": "N in Zr(NMe2)4 (which has no bond to the surface), bonded to 2 C and Zr", "atoms_like_it_with_itself": 4, "bond_lengths_ang": {"C": [1.45, 1.45], "Zr": [2.07]}, "height_over_the_clean_face's_outermost_heavy_atom_ang": 2.3, "binding_energy_eV": {"r²SCAN": 402.03, "HSE06": 402.06, "PBEsol": 402.18}, "shifts": [{"from": "free Zr(NMe2)4's N bonded to 2 C and Zr", "eV": {"r²SCAN": -0.81, "HSE06": -0.81, "PBEsol": -0.83}, "initial-state_part_in_r²SCAN_eV": -0.18, "final-state_part_in_r²SCAN_eV": -0.63}], "in_r²SCAN": {"bader_charge_without_and_with_the_hole_e": [-1.29, -1.22], "species'_gain_of_bader_electrons_with_the_hole": 0.05, "range_of_the_like_atoms'_initial-state_shifts_from_this_one_eV": [-0.09, 0.22], "correction_for_the_hole's_images_already_included_eV": 2.49}}, {"line": "C 1s", "atom": "C3", "which_is": "C in Zr(NMe2)4 (which has no bond to the surface), bonded to 3 H and N", "atoms_like_it_with_itself": 8, "bond_lengths_ang": {"H": [1.09, 1.1, 1.1], "N": [1.44]}, "height_over_the_clean_face's_outermost_heavy_atom_ang": 4.1, "binding_energy_eV": {"r²SCAN": 290.1, "HSE06": 290.12, "PBEsol": 290.05}, "shifts": [{"from": "free Zr(NMe2)4's C bonded to 3 H and N (the mean of 8 such atoms, at 290.89 eV in r²SCAN, which lie from 290.81 to 290.98)", "eV": {"r²SCAN": -0.8, "HSE06": -0.8, "PBEsol": -0.82}, "initial-state_part_in_r²SCAN_eV": -0.24, "final-state_part_in_r²SCAN_eV": -0.56}], "in_r²SCAN": {"bader_charge_without_and_with_the_hole_e": [0.41, -0.74], "species'_gain_of_bader_electrons_with_the_hole": 0.05, "range_of_the_like_atoms'_initial-state_shifts_from_this_one_eV": [-0.09, 0.26], "correction_for_the_hole's_images_already_included_eV": 2.63}}], "agreement_of_the_functionals": {"shifts_whose_sign_they_agree_on": 3, "shifts_whose_sign_they_disagree_on": 0, "their_mean_span": "0.02 eV, or 3% of the shifts' mean size"}, "clean_face's_top_atoms'_binding_energies_in_r²SCAN_eV": ["C bonded to 3 H and Si, 0.0 Å deep: 289.00", "C bonded to 3 H and Si, 0.8 Å deep: 288.84", "C bonded to 3 H and Si, 1.9 Å deep: 288.60"], "structure": {"about": "In Å, with z along the outward normal. The atoms with lines are numbered, and the rest of the species and the slab's nearest atoms follow.", "cell_ang": [[12.857, 0.0, 0.0], [-2.052, 12.692, 0.0], [0.0, 0.0, 27.0]], "atoms": ["Zr1 0.00 0.00 0.00", "N2 -0.84 -1.63 0.97", "C3 -0.26 1.34 2.79", "C -0.12 -2.78 1.46", "C -2.19 -1.62 1.48", "H -0.08 -2.80 2.56", "H -0.58 -3.72 1.13", "H 0.92 -2.78 1.10", "H -2.21 -1.58 2.58", "H -2.75 -2.52 1.18", "H -2.75 -0.76 1.10", "C 1.81 1.88 1.72", "N 0.54 1.20 1.59", "H 2.39 1.52 2.58", "H 2.42 1.74 0.82", "H 1.68 2.97 1.85", "H -1.20 0.78 2.70", "H -0.52 2.39 2.99", "H 0.26 0.96 3.68", "C 2.75 -1.08 -0.09", "N 1.72 -0.58 -0.98", "C 2.10 -0.66 -2.37", "H 2.44 -1.01 0.96", "H 3.68 -0.52 -0.19", "H 2.97 -2.14 -0.30", "H 1.29 -0.31 -3.02", "H 2.98 -0.05 -2.59", "H 2.34 -1.70 -2.65", "C -1.66 1.11 -2.43", "N -1.52 0.98 -1.00", "C -2.51 1.77 -0.29", "H -0.88 0.56 -2.96", "H -2.63 0.73 -2.79", "H -1.60 2.16 -2.75", "H -2.37 1.70 0.79", "H -2.46 2.83 -0.56", "H -3.54 1.43 -0.52", "H -1.86 4.35 -2.49", "H 3.42 1.77 -1.32", "H 1.54 -3.88 -2.67", "O 0.84 1.17 -4.75", "H 0.85 -3.10 -1.25", "H 5.04 1.33 -0.80", "H -3.64 -0.88 -1.32", "H 5.30 -0.98 -1.90", "H -0.58 -1.78 -3.65", "H -1.42 -1.67 -2.09", "H 3.98 -1.33 -4.52", "H -2.26 -4.48 -0.63", "H -3.51 -2.64 -1.25", "H -4.79 -1.81 -0.35", "H 4.42 2.94 -0.46", "H 0.51 2.07 -4.67", "H 1.02 2.61 -2.12", "H 7.36 2.96 -1.72", "H 0.51 3.42 -0.64", "O 4.60 1.79 -4.04", "C -1.36 -2.23 -3.03", "H 2.15 3.65 -1.25", "C 0.77 -3.98 -1.89", "C 4.44 2.14 -1.20"]}, "run_times": ["the ground state of a slab in VASP, in PBEsol and then r²SCAN and then HSE06, with its answer to a field (197 atoms): 1,896 s on 16 vCPUs (AMD EPYC).", "a core hole of a slab in VASP, in PBEsol and then r²SCAN and then HSE06, 3 runs (197 atoms): 1,191 to 1,547 s each on 16 vCPUs (AMD EPYC, Intel Xeon)."]}